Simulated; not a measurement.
{"reaction": "GaCpCl2 → GaCl2 + Cp", "what": "Loss of Cp from dichloro(cyclopentadienyl)gallium as a radical, in the gas", "ligands": {"Cp": "cyclopentadienyl"}, "about": "Each species is calculated as one uncharged molecule in vacuum, in its lowest form found, whatever its form in a real solid, liquid or vapour. Molecules are chosen to fill series, and some have never been made.", "series": ["Loss of Cp from MCpCl2 as a radical, in the gas", "Loss of X from GaCl2X as a radical, in the gas", "Loss of Cp from GaCpZ2 as a radical, in the gas"], "method": {"program": "The DFT code, in Gaussian basis sets, with all electrons and scalar relativity (X2C).", "structures": "Shapes, conformers and spins were searched with the learned potential OrbMol-v2. The lowest few of each spin were then relaxed in PBE0-D3(BJ), which also gave the harmonic vibrations. That used x2c-TZVPPall on C and H, and the energies' basis on other atoms.", "energies": "Single points on those structures, each with a search for lower electronic states, in x2c-TZVPPall (quadruple zeta from K on) with added diffuse functions, and with no counterpoise correction. Open shells are unrestricted, and so is a singlet where that lowers it. Each species has the spin that is lowest in ωB97M-V, which is the main method. ωB97M(2) is a double hybrid.", "CCSD(T)": "On restricted Hartree–Fock orbitals, in x2c-TZVPPall, plus MP2's change on going to x2c-QZVPPall with added diffuse functions. Hf to Hg instead have cc-pwCVTZ-PP and cc-pwCVQZ-PP, with core potentials. The valence is correlated, with any shells just under it, and the rest is frozen. It isn't extrapolated to a complete basis.", "thermal_terms": "An ideal gas at 1 bar, of rigid rotors with PBE0-D3(BJ)'s unscaled harmonic vibrations. The entropy of modes under about 100 cm⁻¹ is damped by Grimme's formula. Only one conformer counts, so entropies and free energies of floppy molecules are rough. All the methods share these terms, and the spin–orbit shift.", "charges_and_bond_orders": "Intrinsic charges and spin populations come from the DFT code's own form of intrinsic atomic orbitals, and bond orders are Wiberg–Mayer indices in similar orbitals.", "spin_orbit_coupling": "Only degenerate radicals' first-order lowering is counted, from their PBE0 orbitals, or for a free atom from the DFT code's built-in PBE atom."}, "check_against_measurements": "This reaction counts as unchecked, as the check had too few cases like it. On 36 measured main-group bond enthalpies (nearly all to H, halogens or alkyls, and none of them to Ga or In), ωB97M-V is off by a mean of 10 kJ/mol (3.1%), and passes the marks that were set beforehand.", "check_of_the_search": "Of 139 random reactions that were searched again, with 2.5 times the effort and other random starts, 0 of 263 species and 2 of 32 saddles came out over 4 kJ/mol lower. The largest fall in a barrier was 41 kJ/mol (13%). The reaction enthalpies moved by a mean of 0.1 kJ/mol (0.04%). That leaves out 1 whose repeat hadn't ended.", "products_less_reactants": {"enthalpy_at_298_K_kJ_per_mol": {"ωB97M-V": 254.0, "PBE0-D3(BJ)": 254.0, "r²SCAN-D4": 246.0, "ωB97M(2)": 267.5, "CCSD(T)": 267.6}, "agreement": "The 5 values agree on its sign. They span 22 kJ/mol, or 8% of ωB97M-V's.", "its_parts_kJ_per_mol": {"ωB97M-V electronic energy": 266.4, "spin–orbit shift": 0.0, "PBE0-D3(BJ) zero-point energy": -15.1, "heating to 298 K": 2.7}, "PBE0-D3(BJ)_entropy_at_298_K_J_per_mol_K": 190, "ωB97M-V_Gibbs_energy_at_1_bar_kJ_per_mol": {"298 K": 197, "500 K": 158, "700 K": 119}, "D3(BJ)_dispersion's_part_of_PBE0's_value_kJ_per_mol": 14.2}, "the_broken_bond_in_PBE0-D3(BJ)": {"ligand": "Cp", "binds": "by 2 of its 5 possible donor atoms", "distances_Å": {"Ga–C": [2.108, 2.109, 2.796, 2.798, 3.138]}, "sum_of_those_bonds'_orders": 1.08, "ligand's_intrinsic_charge_e": -0.22, "ligand's_Bader_charge_e": -0.34, "electronic_energy_to_part_the_unrelaxed_fragments_kJ_per_mol": 292, "their_relaxation_afterwards_kJ_per_mol": {"the rest": -1, "the ligand": -25}}, "ceilings_on_the_rate": {"method": "A rough ceiling, as no path was searched: the equilibrium constant, times the rate at which the two products would rejoin if every collision of hard spheres 5 Å across did so, and at most kT/h. A barrier to rejoining, a change of spin or the need to line up makes the real rate lower, perhaps by powers of ten. It's the forward rate alone, in the high-pressure limit, so a small molecule at a reactor's pressure can be far slower, and a surface far faster. The rates aren't checked against measurements, and an error of 10 kJ/mol changes one 8-fold at 300 °C. The methods share their entropies, whose error can be tenfold too, and isn't in the spread.", "200 °C": {"log10_of_the_rate_per_s": {"r²SCAN-D4": -7.4, "ωB97M(2)": -9.7, "CCSD(T)": -9.7}, "spread_across_methods_in_powers_of_ten": 2.4, "in_ωB97M-V": {"set_by": "the products' parting", "ΔH_kJ_per_mol": 253, "log10_of_the_prefactor_of_exp(−ΔH/RT)_per_s": 19.7}}, "300 °C": {"log10_of_the_rate_per_s": {"r²SCAN-D4": -2.6, "ωB97M(2)": -4.6, "CCSD(T)": -4.6}, "spread_across_methods_in_powers_of_ten": 2.0, "in_ωB97M-V": {"set_by": "the products' parting", "ΔH_kJ_per_mol": 252, "log10_of_the_prefactor_of_exp(−ΔH/RT)_per_s": 19.6}}, "400 °C": {"log10_of_the_rate_per_s": {"ωB97M-V": 0.0, "PBE0-D3(BJ)": 0.0, "r²SCAN-D4": 0.7, "ωB97M(2)": -1.0, "CCSD(T)": -1.0}, "spread_across_methods_in_powers_of_ten": 1.7, "in_ωB97M-V": {"set_by": "the products' parting", "ΔH_kJ_per_mol": 251, "log10_of_the_prefactor_of_exp(−ΔH/RT)_per_s": 19.5}}}, "species": [{"species": "GaCpCl2", "name": "dichloro(cyclopentadienyl)gallium", "formula": "C5H5Cl2Ga", "spin": "singlet", "starts_relaxed": {"by the learned potential": 24, "by DFT, until clearly higher": 1}, "in_PBE0-D3(BJ)": {"bonds_to_the_centre": [{"ligand": "Cp", "count": 1, "binds": "by 2 of its 5 possible donor atoms", "distances_Å": {"Ga–C": [2.108, 2.109, 2.796, 2.798, 3.138]}, "sum_of_those_bonds'_orders": 1.08, "ligand's_intrinsic_charge_e": -0.22}, {"ligand": "Cl", "count": 1, "distances_Å": {"Ga–Cl": 2.139}, "bond_order": 0.94, "relaxed_force_constant_N_per_m": 232, "ligand's_intrinsic_charge_e": -0.32}, {"ligand": "Cl", "count": 1, "distances_Å": {"Ga–Cl": 2.12}, "bond_order": 0.98, "relaxed_force_constant_N_per_m": 247, "ligand's_intrinsic_charge_e": -0.3}], "angles_degrees": {"Cl–Ga–Cl": [117], "Cl–Ga–Cp": [117, 126]}, "centre's_charge_e": {"intrinsic": 0.84, "Bader": 1.51}, "dipole_moment_D": 2.84, "highest_filled_level_eV": -7.42, "orbital_gap_eV": 6.04, "zero_point_energy_kJ_per_mol": 225.7, "entropy_at_298_K_J_per_mol_K": 398, "strongest_harmonic_infrared_bands_[cm⁻¹,km/mol]": [[423, 102], [443, 64], [792, 113], [846, 108], [995, 47]], "atoms_Å": "Ga 0.000 0.000 0.000; C 2.692 1.318 -0.930; C 1.721 2.169 -0.402; C 0.467 1.826 -0.946; C 0.704 0.695 -1.861; C 2.087 0.424 -1.813; H 3.733 1.307 -0.645; H 1.884 2.937 0.340; H -0.433 2.425 -0.929; H 0.002 0.348 -2.607; H 2.578 -0.380 -2.340; Cl -2.079 -0.498 0.069; Cl 1.253 -0.912 1.447"}}, {"species": "GaCl2", "name": "gallium dichloride", "formula": "Cl2Ga", "spin": "doublet", "⟨S²⟩_in_ωB97M-V": 0.754, "starts_relaxed": {"by the learned potential": 8, "by DFT, until clearly higher": 3}, "in_PBE0-D3(BJ)": {"bonds_to_the_centre": [{"ligand": "Cl", "count": 2, "distances_Å": {"Ga–Cl": 2.154}, "bond_order": 1.04, "relaxed_force_constant_N_per_m": 208, "ligand's_intrinsic_charge_e": -0.29}], "angles_degrees": {"Cl–Ga–Cl": [119]}, "centre's_charge_e": {"intrinsic": 0.58, "Bader": 1.1}, "centre's_intrinsic_spin_population": 0.69, "dipole_moment_D": 1.74, "highest_filled_level_eV": -7.15, "orbital_gap_eV": 2.98, "zero_point_energy_kJ_per_mol": 5.3, "entropy_at_298_K_J_per_mol_K": 302, "strongest_harmonic_infrared_bands_[cm⁻¹,km/mol]": [[113, 4], [363, 22], [412, 102]], "atoms_Å": "Ga 0.000 0.000 0.000; Cl -2.016 -0.518 0.554; Cl 1.107 -1.304 -1.309"}}, {"species": "Cp", "name": "cyclopentadienyl radical", "formula": "C5H5", "smiles": "[CH]1C=CC=C1", "spin": "doublet", "⟨S²⟩_in_ωB97M-V": 0.767}], "run_times": ["search over shapes, conformers and spins, with the learned potential OrbMol-v2, 3 runs (3 to 13 atoms): 12 to 38 s each on 4 vCPUs (AMD EPYC).", "PBE0-D3(BJ) relaxations and vibrations, in the DFT code (13 atoms): 168 s on 8 vCPUs (AMD EPYC).", "single points in four functionals, with PBE0's charges and bond orders, in the DFT code (13 atoms): 99 s on 8 vCPUs (AMD EPYC).", "PBE0-D3(BJ) relaxations and vibrations, in the DFT code, 2 runs (3 to 10 atoms): 28 to 71 s each on 4 vCPUs (AMD EPYC).", "single points in four functionals, with PBE0's charges and bond orders, in the DFT code, 2 runs (3 to 10 atoms): 21 to 54 s each on 4 vCPUs (AMD EPYC).", "CCSD(T) in a triple-zeta basis, and MP2 in a quadruple-zeta one, in the DFT code (13 atoms): 166 s on 16 vCPUs (AMD EPYC).", "CCSD(T) in a triple-zeta basis, and MP2 in a quadruple-zeta one, in the DFT code (3 atoms): 15 s on 4 vCPUs (AMD EPYC).", "CCSD(T) in a triple-zeta basis, and MP2 in a quadruple-zeta one, in the DFT code (10 atoms): 66 s on 8 vCPUs (AMD EPYC).", "PBE0-D3(BJ) single points of the two unrelaxed fragments, in the DFT code (10 atoms): 8 s on 4 vCPUs (AMD EPYC)."]}